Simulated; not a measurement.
{"formula": "Cu2MoO4(SeO3)", "space_group": "P2_1/c", "property": "magnetic ground state among collinear orders", "method": {"name": "r²SCAN+U+rVV10 (U = 3 eV on Cu and 2.7 eV on Mo)", "program": "dft", "known_error": "It can choose the wrong order, or give one to a crystal that really has none, and on three antiferromagnets of divalent Cu in our tests, r²SCAN with a U made the strongest coupling 1.3 to 1.9 times the measured one. Its competing phases and elements may have used one too. Put on one zero, their energies agreed within 0.13 meV per atom in nine of ten, but about one magnetic run in fifty ended in another state."}, "notes": ["The moments are spins alone, and a site's is that within a sphere whose radius is about 0.4 of its atom's shortest bond.", "A label such as Cu1 counts that element's sites, in the structure's order.", "In our tests on ten oxides and oxychlorides of divalent Cu, the gap in r²SCAN with a U missed measured ones by 0.4 eV on average, and was from 1.0 too narrow to 0.4 too wide."], "caution": "Some of these results are doubtful; see the notes after them.", "values": {"magnetic_order": "antiferromagnetic", "kind_of_order_is_decided_in_this_method": true, "net_moment_μB_per_formula_unit": 0.0, "site_moments_μB": {"Cu1": [0.73, -0.73], "Cu2": [0.73, -0.73], "O1": [0.06, -0.06], "O2": [0.06, -0.06], "O3": [0.09, -0.09], "O4": [0.08, -0.08], "O5": [0.03, -0.03], "O6": [0.03, -0.03]}, "list_of_orders": [{"order": "the ground state's order (spins opposed in none of the Cu1–Cu2 pairs at 2.97 Å, all of the Cu1–Cu1 pairs at 3.13 Å, all of the Cu1–Cu2 pairs at 4.52 Å and all of the Cu1–Cu1 pairs at 4.99 Å)", "energy_meV_per_magnetic_atom": -6.7}, {"order": "spins opposed in none of the Cu1–Cu2 pairs at 2.97 Å, all of the Cu1–Cu1 pairs at 3.13 Å, all of the Cu1–Cu2 pairs at 4.52 Å and none of the Cu1–Cu1 pairs at 4.99 Å", "energy_meV_per_magnetic_atom": -6.7}, {"order": "spins opposed in none of the Cu1–Cu2 pairs at 2.97 Å, none of the Cu1–Cu1 pairs at 3.13 Å, all of the Cu1–Cu2 pairs at 4.52 Å and all of the Cu1–Cu1 pairs at 4.99 Å", "energy_meV_per_magnetic_atom": -6.6}, {"order": "spins opposed in all of the Cu1–Cu2 pairs at 2.97 Å, all of the Cu1–Cu1 pairs at 3.13 Å, none of the Cu1–Cu2 pairs at 4.52 Å and all of the Cu1–Cu1 pairs at 4.99 Å", "energy_meV_per_magnetic_atom": -3.6}, {"order": "parallel spins", "energy_meV_per_magnetic_atom": 0}]}, "structure": {"cell": {"a": 8.065, "b": 8.985, "c": 8.376, "beta": 104.94}, "sites": [["Cu", "4e", 0.1844, 0.0076, 0.4725], ["Cu", "4e", 0.1869, 0.0069, 0.119], ["Mo", "4e", 0.3814, 0.7084, 0.3438], ["Se", "4e", 0.1827, 0.1729, 0.795], ["O", "4e", 0.0635, 0.1144, 0.6067], ["O", "4e", 0.0637, 0.1086, 0.9215], ["O", "4e", 0.113, 0.143, 0.279], ["O", "4e", 0.284, 0.6057, 0.8211], ["O", "4e", 0.3211, 0.6025, 0.1616], ["O", "4e", 0.3301, 0.6082, 0.5051], ["O", "4e", 0.3974, 0.2304, 0.1063]], "relaxed_in": "r²SCAN+U+rVV10 (U = 3 eV on Cu and 2.7 eV on Mo)", "starting_structure": "a measured one from the Crystallography Open Database"}, "ground_state": {"method": "r²SCAN+U+rVV10", "program": "dft", "energy_above_hull_meV_per_atom": 19}, "notes_on_the_results": {"notes": ["By their coarse meshes of k-points, the list's energies can be several meV off.", "Spins are parallel out to 2.97 Å, and opposed in all of the Cu1–Cu1 pairs at 3.13 Å and in all of the Cu2–Cu2 pairs at 3.16 Å.", "This is the lowest state found from 54 collinear starts. The list's distances and energies, per Cu, are from rougher runs with fewer k-points, on the structure relaxed from parallel spins. With the two compared states relaxed and with the full k-points, this state lies 7.0 meV per Cu below parallel spins. The list leaves out further states, from −6.6 up.", "The electrons with a U may settle in several states, and this is the lowest that a search found in this cell."]}}